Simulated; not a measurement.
{"formula": "Li6NI2Br", "space_group": "I4/m", "property": "spin–orbit splittings at the band edges", "method": {"name": "r²SCAN with spin–orbit coupling", "program": "dft", "known_error": "In our tests on 11 semiconductors with no atom heavier than tellurium, r²SCAN's split-off energies were typically 5% under the measured ones (in Carrier and Wei, arXiv:cond-mat/0403409), while its gaps are usually too narrow, and its spin splittings have had only one test against measurement (Sakano et al., arXiv:1205.3005)."}, "notes": ["The bands, and so the gap, were made self-consistent with spin–orbit coupling, with no atom moved.", "The crystal has an inversion, which with time reversal keeps every level twofold, so no band's spins are split.", "Coordinates of k are in the reciprocal axes of the conventional cell.", "The remaining notes are on the crystal's structure and ground state.", "The gap in r²SCAN is typically 20 to 30% too narrow, by our tests."], "caution": "The crystal's structure or ground state is in some doubt; see the notes after the results.", "structure": {"cell": {"a": 6.525, "c": 9.29}, "sites": [["Li", "4e", 0, 0, 0.2071], ["Li", "8h", 0.147, 0.2558, 0], ["N", "2a", 0, 0, 0], ["I", "4d", 0, 0.5, 0.25], ["Br", "2b", 0, 0, 0.5]], "relaxed_in": "r²SCAN", "starting_structure": "a calculated one, made by putting other elements into a structure from the Materials Project or the Crystallography Open Database and relaxing it with the learned potential PET-OMat"}, "values": {"r²SCAN_gap_without_the_coupling_eV": 3.07, "r²SCAN_gap_with_the_coupling_eV": 3.06, "valence_top_at": "zone-boundary point k = (0.5, 0.5, 0)", "conduction_bottom_at": "Γ", "valence_spin_splitting_meV": 0, "valence_spin_splitting_coefficient_α_eV_Å": 0, "conduction_spin_splitting_meV": 0, "conduction_spin_splitting_coefficient_α_eV_Å": 0}, "ground_state": {"method": "r²SCAN", "program": "dft", "energy_above_hull_meV_per_atom": 10, "magnetic_order": "none"}, "notes_on_the_results": {"notes": ["Without the coupling, neither edge is a threefold level that lies clear of the other bands, so no split-off energy is given.", "The remaining notes are on the crystal's structure and ground state.", "The crystal's relaxation began in space group C2/m with 10 atoms in the primitive cell, and ended within 0.03 Å of the higher symmetry of space group I4/m.", "The competing phase LiI in space group P6_3mc has its ions in tetrahedra, and isn't the usual form, which is rock salt."]}, "run_times": {"this_property": ["r²SCAN+SOC single point with band energies (10 atoms, 48 k-points, with a search for the band edges over many further k-points): 11 s on 16 vCPUs (Intel Xeon)."]}}